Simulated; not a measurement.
{"formula": "La8AuAl2", "space_group": "C2/m", "property": "optical response and colour of a metal", "method": {"name": "r²SCAN", "program": "dft", "known_error": "In our tests on 21 metals, its reflectance near 633 nm missed the measured one by 4 percentage points in the median, but by 19 to 28 in copper, TiN and AuAl₂, and in an earlier test by 38 in VN."}, "notes": ["The spectrum is that of independent particles, without local fields or spin–orbit coupling. The free electrons' damping isn't calculated, but taken as 0.1 eV. The transitions between bands are smeared by 0.1 eV, and their lifetimes, which would smooth peaks and dips, are left out.", "A reflectance is a flat surface's at normal incidence, and the colour is that of its mirror reflection in daylight. They and ε are means over polarisations. The film is free-standing and has that mean ε, and the sunlight is AM1.5G. The sphere is far smaller than the wavelength, and a value for a range is a mean over photon energy.", "r²SCAN misplaces the f levels of La, so the transitions from or to them are unreliable.", "The lowest plasmon is taken as the first energy at which ε₁ rises through zero with an ε₂ under 2, or under 5 if that zero is sharp. The strongest peak of energy loss can lie far higher. Over 8 eV ε₁ often grazes zero, so the plasmon can be many eV wide, and another zero could have counted. Its energy hasn't been tested against measurement."], "values": {"unscreened_plasma_energy_of_free_electrons_eV": 2.19, "least_unscreened_plasma_energy_over_polarisations_eV": 1.95, "polarisation_of_plasmon_and_onset": "in the direction in which the crystal conducts best", "lowest_plasmon_eV": 11.47, "interband_onset_eV": null, "reflectance_percent": {"450 nm": 66, "550 nm": 65, "633 nm": 65, "650 nm": 65}, "permittivity_at_633_nm": {"ε1": -9.9, "ε2": 25}, "interband_ε2": {"0.5 eV": 97, "0.75 eV": 62, "1 eV": 45, "1.25 eV": 39, "1.5 eV": 35, "2 eV": 24, "3 eV": 9.6, "5 eV": 5.1}, "plasmonic_quality_−ε1/ε2_at_633_nm": 0.4, "colour_CIELAB": {"L*": 84, "a*": 0, "b*": 0, "C*": 0}, "sunlight_absorbed_by_an_opaque_piece_percent": 34, "daylight_through_a_10_nm_film_percent": 20, "width_of_hyperbolic_range_eV": 0.0, "absorption_of_a_small_sphere_in_water_um2_per_um3": {"400 to 700 nm": 15, "700 to 1350 nm": 3.9}, "mean_interband_ε2_from_800_to_2500_nm": 52}, "structure": {"cell": {"a": 19.371, "b": 5.355, "c": 6.956, "beta": 104.82}, "sites": [["La", "4i", 0.0944, 0, 0.4532], ["La", "4i", 0.1587, 0, 0.9581], ["La", "4i", 0.289, 0, 0.7262], ["La", "4i", 0.4851, 0, 0.2207], ["Au", "2a", 0, 0, 0], ["Al", "4i", 0.3196, 0, 0.282]], "relaxed_in": "r²SCAN", "starting_structure": "a calculated one from the Alexandria database"}, "ground_state": {"method": "r²SCAN", "program": "dft", "energy_above_hull_meV_per_atom": 34, "magnetic_order": "none"}, "notes_on_the_results": {"notes": ["The free electrons' plasma energy is 2.19 eV (2.4 at 18° from c, 2.2 along b and 1.9 at 33° from a). The plasmon is given for light polarised in the direction in which the crystal conducts best. That polarisation's ε₁ first rises through zero at 0.13 eV, but with an ε₂ of 363 that is too damped to count as a plasmon. The lowest zero that is sharp, or has little loss, is the plasmon at 11.47 eV.", "For light polarised in the direction in which the crystal conducts best, the ε₂ of the transitions between bands is already over 1 at 0.3 eV, the lowest energy that is looked at, so no onset is given. A clear window, in which it stays under 1 just above the plasmon, is looked for only where the plasmon lies under 5 eV.", "The absorption of a small sphere of it in water has no strong, clear peak between 0.5 and 5 eV, but rises to 97 μm² per μm³ by 5 eV. The sphere's plasmon needs ε₁ near −3.5 and a small ε₂.", "From 0.86 eV to 1.50 eV, ε₁ is negative for one polarisation and positive for another, and that is the widest of several such stretches. But to count as hyperbolic it has to be larger in size than ε₂ in both, and no such range is 0.05 eV wide. Within that stretch it comes nearest at 1.36 eV, where ε is −10 + 35i at 36° from c and 3.8 + 37i along b."]}, "run_times": {"this_property": ["r²SCAN single point with independent-particle optics (11 atoms, 200 k-points, 100-point k-mesh for the optics, 248 bands, k·p interpolation between the k-points): 89 s on 16 vCPUs (AMD EPYC)."]}}